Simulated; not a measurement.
{"formula": "La2MgPt3Al4", "space_group": "P-4m2", "property": "electric field gradients and quadrupole couplings", "method": {"name": "r²SCAN", "program": "dft", "known_error": "These runs use's own PAW data, which differ from the ground state's."}, "notes": ["The gradients are for atoms at rest. Vzz is the tensor's principal value of largest size. A coupling is the size of eQVzz/h, for the isotope's tabulated quadrupole moment Q (Stone, IAEA, INDC(NDS)-0833, 2021). A site's number counts its element's sites in the structure's order.", "Spin–orbit coupling is left out, which can move the gradients at and beside Pt. In our tests it moved some heavy elements' by next to nothing, and Bi's in Bi₂Se₃ by over half.", "At La, Mg, Al1, Al2 and Al3, a coarser mesh of k-points may change the gradient by up to a quarter, or by 0.04 × 10²¹ V/m² where it is small."], "structure": {"cell": {"a": 4.318, "c": 10.861}, "sites": [["La", "2g", 0, 0.5, 0.2601], ["Mg", "1a", 0, 0, 0], ["Pt", "1b", 0.5, 0.5, 0], ["Pt", "2g", 0, 0.5, 0.6258], ["Al", "1c", 0.5, 0.5, 0.5], ["Al", "1d", 0, 0, 0.5], ["Al", "2g", 0, 0.5, 0.8563]], "relaxed_in": "r²SCAN", "starting_structure": "a calculated one from the Alexandria database"}, "values": {"sites": {"La": {"Vzz_1e21_V_per_m2": 9.31, "asymmetry": 0.03, "isotope": "139La", "quadrupole_coupling_size_MHz": 46.4, "highest_NQR_line_MHz": 9.94}, "Mg": {"Vzz_1e21_V_per_m2": -0.42, "asymmetry": 0.0, "isotope": "25Mg", "quadrupole_coupling_size_MHz": 2.0, "highest_NQR_line_MHz": 0.601}, "Pt1": {"Vzz_1e21_V_per_m2": -10.4, "asymmetry": 0.0, "Vzz_axis": "along c"}, "Pt2": {"Vzz_1e21_V_per_m2": -3.49, "asymmetry": 0.04, "Vzz_axis": "at right angles to c"}, "Al1": {"Vzz_1e21_V_per_m2": -0.19, "asymmetry": 0.0, "isotope": "27Al", "quadrupole_coupling_size_MHz": 0.659, "highest_NQR_line_MHz": 0.198}, "Al2": {"Vzz_1e21_V_per_m2": -0.26, "asymmetry": 0.0, "isotope": "27Al", "quadrupole_coupling_size_MHz": 0.924, "highest_NQR_line_MHz": 0.277}, "Al3": {"Vzz_1e21_V_per_m2": -0.91, "asymmetry": 0.54, "isotope": "27Al", "quadrupole_coupling_size_MHz": 3.24, "highest_NQR_line_MHz": 0.924}}}, "ground_state": {"method": "r²SCAN", "program": "dft", "energy_above_hull_meV_per_atom": 54, "magnetic_order": "none"}, "notes_on_the_results": {"notes": ["By Löwdin's projections in the DFT code, Pt1's d orbitals hold 9.10 electrons, and dxy + dx²−y² − (dxz + dyz)/2 − dz² is +0.04, with z along the axis of Vzz; Pt2's d orbitals hold 9.02 electrons, and dxy + dx²−y² − (dxz + dyz)/2 − dz² is 0.00, with z along the axis of Vzz. These counts move charge from anions to cations, so they compare only between sites with like neighbours, and to about 0.03 electron. A positive imbalance makes Vzz more positive, but uneven p orbitals, which aren't counted, often outweigh it.", "The gradient at Pt1 and Pt2 is what is left of large parts that cancel.", "We haven't compared a gradient at Pt1 and Pt2 with measurement, so the known error doesn't cover it."]}, "run_times": {"this_property": ["r²SCAN single point with electric field gradients (10 atoms, 1,960 k-points): 3.8 min on 4 vCPUs (Intel Xeon).", "r²SCAN single point with electric field gradients on a coarser k-mesh as a check (10 atoms, 968 k-points): 52 s on 4 vCPUs (Intel Xeon).", "r²SCAN single point (10 atoms, 432 k-points): 26 s on 4 vCPUs (AMD EPYC).", "Together these used 20 vCPU-minutes."]}}